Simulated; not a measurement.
{"formula": "Ba3ZnSb2O9", "space_group": "P6_3/mmc", "property": "vacancy", "of": {"defect": "Ba vacancy", "site": ["Ba", "4f", "1/3", "2/3", 0.088], "charge": 0}, "method": {"name": "r²SCAN supercell, relaxed in a fixed cell", "program": "dft", "known_error": "In 25 pure metals the vacancy's energy was 0.3 eV from the measured one on average and up to 1.1 eV off, and five vacancies other than O's in compounds with a gap were 0.2 to 1.1 eV too low; no alloy or metallic compound was checked, and of magnetic compounds only two oxides, whose O vacancies were 0.3 and 0.9 eV too high."}, "notes": ["It is in a supercell of 90 atoms that repeats every 10.2 Å.", "In the compound the chemical potential of Ba is at most its element's, and wherever it is lower, the vacancy costs less by as much.", "Only the neutral defect was calculated, though in a crystal with a gap a charged one may cost less.", "An element's sites are numbered in the order in which the structure lists them.", "The values leave out spin–orbit coupling.", "The remaining notes are on the crystal's structure and ground state.", "The gap in r²SCAN is typically 20 to 30% too narrow, by our tests."], "caution": "Some of these results are doubtful; see the notes after them.", "structure": {"cell": {"a": 5.865, "c": 14.493}, "sites": [["Ba", "2b", 0, 0, 0.25], ["Ba", "4f", "1/3", "2/3", 0.088], ["Zn", "2a", 0, 0, 0], ["Sb", "4f", "1/3", "2/3", 0.6516], ["O", "6h", 0.5185, 0.037, 0.25], ["O", "12k", 0.1693, 0.3386, 0.5841]], "relaxed_in": "r²SCAN", "starting_structure": "a measured one from the Crystallography Open Database"}, "values": {"formation_energy_with_its_atom_put_in_its_element_eV": 9.96, "the_same_with_no_atom_moved_eV": 10.99, "element_as": "bcc Ba (space group Im-3m)", "change_of_net_moment_muB": null}, "ground_state": {"method": "r²SCAN", "program": "dft", "energy_above_hull_meV_per_atom": 0, "magnetic_order": "none"}, "notes_on_the_results": {"notes": ["Of the sites that DFT relaxed, the cheapest is Ba2.", "Relaxing moves the nearest atoms: 12 O by 0.10 Å outwards on average; 4 Sb by 0.05 Å inwards.", "It has no moment. A state with 1.7 μB lies 0.03 eV lower in this cell. It was set aside, since it lies higher once each has its estimated correction for band filling. That estimate is rough for such a vacancy, so its moment is unsure. The crystal's gap in r²SCAN is 3.08 eV, and the vacancy leaves 2.0 holes in the valence band or near it. Electrons or holes crowd the band of so small a cell, and an estimate of that, 0.19 eV, has been taken off the energy. Even so, the vacancy's energy can lie 0.5 eV from a lone one's.", "Many real oxides, nitrides and halides trap a hole on one or two anions beside a cation's vacancy, and a functional without exact exchange tends to spread it. So such a vacancy's empty levels may lie much deeper in the gap, and nothing here shows that it is a shallow acceptor.", "A learned potential (PET-OMat) gave DFT its first guesses, and found no other low minimum by pushing the atoms around this vacancy. Eight further starting structures for DFT had a new bond between two of the vacancy's anions. Those gave no clearly lower form. Also relaxed: Ba1 from its first guess, 0.30 eV higher (its largest move is O's 0.17 Å); Ba2 from a starting structure with bonded anions, 0.82 eV higher (its largest move is O's 0.85 Å and its shortest new contact is O–O at 1.55 Å); Ba2 from a starting structure with bonded anions, 1.04 eV higher (its largest move is O's 0.74 Å and its shortest new contact is O–O at 1.59 Å); Ba1 from a starting structure with bonded anions, 1.04 eV higher; Ba2 from a starting structure with bonded anions, 1.09 eV higher; Ba1 from a starting structure with bonded anions, 1.25 eV higher; Ba1 from a starting structure with bonded anions, 1.72 eV higher."]}, "run_times": {"this_property": ["The learned potential PET-OMat, relaxations of a supercell with a vacancy (89 atoms, 2 defect positions): 2.3 min on 16 vCPUs (AMD EPYC).", "r²SCAN relaxation in a fixed cell, 14 runs (2×2×2 k-mesh): from 22 s (89 atoms, 5 steps) to 2.0 min (89 atoms, 14 steps) on 16 vCPUs (AMD EPYC), summing to 13 min.", "r²SCAN single point, 27 runs (89 atoms): from 17 s (2×2×2 k-mesh) to 66 s (2×2×2 k-mesh, spin-polarised) on 16 vCPUs (AMD EPYC), summing to 20 min.", "r²SCAN single point, 2 runs (30 atoms): 16 s (24 k-points) and 21 s (54 k-points) on 4 vCPUs (AMD EPYC).", "Together these used 9.5 vCPU-hours.", "Its runs, timed or not, include those on the perfect crystal, but not any shared ones behind its element's energy."]}}